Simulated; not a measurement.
{"formula": "BaLaTi2O6", "space_group": "P4/mmm", "property": "electric field gradients and quadrupole couplings", "method": {"name": "r²SCAN+U (U = 1.4 eV on Ti)", "program": "dft", "known_error": "In our tests on 74 crystals, none a known magnet or with a U, 83 quadrupole couplings lay typically 10% from the measured ones, but small ones can be far off, and in four salts with nearly degenerate d orbitals Fe's Mössbauer splittings were mostly 1.6 to 3 times too large."}, "notes": ["The gradients are for atoms at rest. Vzz is the tensor's principal value of largest size. A coupling is the size of eQVzz/h, for the isotope's tabulated quadrupole moment Q (Stone, IAEA, INDC(NDS)-0833, 2021). A site's number counts its element's sites in the structure's order.", "The gradients are those of the magnetic state, whose order, uneven filling of the orbitals or slight distortion can give a site a gradient or an asymmetry that the structure's symmetry forbids. Where it makes a site's atoms differ, the largest is given. An NQR line leaves out the hyperfine field of that order, which would split it.", "The remaining notes are on the crystal's structure and ground state.", "r²SCAN+U can choose the wrong magnetic order, or give one to a crystal that really has none.", "A U can give moments to a compound with one d electron that really has none, as it does the metal SrVO₃, and VO₂, whose ions really pair."], "caution": "Some of these results are doubtful; see the notes after them.", "values": {"sites": {"Ba": {"Vzz_1e21_V_per_m2": 3.01, "asymmetry": 0.0, "isotope": "137Ba", "quadrupole_coupling_size_MHz": 17.2, "highest_NQR_line_MHz": 8.59}, "La": {"Vzz_1e21_V_per_m2": -1.09, "asymmetry": 0.0, "Vzz_axis": "along c", "isotope": "139La", "quadrupole_coupling_size_MHz": 5.45, "highest_NQR_line_MHz": 1.17}, "Ti": {"Vzz_1e21_V_per_m2": null}, "O1": {"Vzz_1e21_V_per_m2": 1.09, "asymmetry": 0.0, "isotope": "17O", "quadrupole_coupling_size_MHz": 0.675, "highest_NQR_line_MHz": 0.202}, "O2": {"Vzz_1e21_V_per_m2": 0.07, "asymmetry": 0.0, "isotope": "17O", "quadrupole_coupling_size_MHz": 0.043, "highest_NQR_line_MHz": 0.013}, "O3": {"Vzz_1e21_V_per_m2": -0.57, "asymmetry": 0.81, "isotope": "17O", "quadrupole_coupling_size_MHz": 0.353, "highest_NQR_line_MHz": 0.096}}}, "structure": {"cell": {"a": 3.979, "c": 7.919}, "sites": [["Ba", "1a", 0, 0, 0], ["La", "1b", 0, 0, 0.5], ["Ti", "2h", 0.5, 0.5, 0.2529], ["O", "1c", 0.5, 0.5, 0], ["O", "1d", 0.5, 0.5, 0.5], ["O", "4i", 0, 0.5, 0.2676]], "relaxed_in": "r²SCAN+U (U = 1.4 eV on Ti)", "starting_structure": "a calculated one, made by putting other elements into a structure from the Materials Project or the Crystallography Open Database and relaxing it with the learned potential PET-OMat"}, "ground_state": {"method": "r²SCAN+U", "program": "dft", "energy_above_hull_meV_per_atom": 3, "magnetic_order": "ferromagnetic"}, "notes_on_the_results": {"notes": ["In 10²¹ V/m², Vzz comes out as −0.45 (asymmetry 0.00) at Ti. That isn't given as a value, since it changes much with the k-points.", "At Ba, O1, O2 and O3, a coarser mesh of k-points may change the gradient by up to a quarter, or by 0.04 × 10²¹ V/m² where it is small.", "Where the asymmetry is near 1, Vzz's sign and axis say little.", "The remaining notes are on the crystal's structure and ground state.", "The Ti ions lie on a symmetry axis and, by a rough count from the net moment, may have their d level partly filled, and no run started from a Jahn–Teller distortion that alternates from ion to ion. So r²SCAN+U could have missed a gap that needs such a distortion, or an order of the orbitals or charges.", "The electrons with a U may settle in several states, and this is the lowest that a search found in this cell.", "The crystal comes out as a metal with its U, which suits insulators: a U favours moments, and an order of charges or orbitals that would open a gap can be missed."]}, "run_times": {"this_property": ["r²SCAN+U single point with electric field gradients, 2 runs (10 atoms, spin-polarised): 25 s (1,440 k-points) and 47 s (3,150 k-points) on 16 vCPUs (AMD EPYC)."]}}